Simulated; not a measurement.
{"formula": "BaCoP2O7", "space_group": "P2_1/c", "property": "band gap", "method": {"name": "HSE06, without phonons or spin–orbit coupling", "program": "dft", "known_error": "In our tests on 44 magnetic insulators of 3d metals, HSE06 missed the measured gap, mostly an edge of absorption, by 0.7 eV on average, and was usually too wide."}, "notes": ["Excitations within a partly filled d shell can absorb light far below this gap.", "Coordinates of k are in the reciprocal axes of the conventional cell.", "The remaining notes are on the crystal's structure and ground state.", "r²SCAN+U can choose the wrong magnetic order, or give one to a crystal that really has none."], "caution": "The crystal's structure or ground state is in some doubt; see the notes after the results.", "structure": {"cell": {"a": 5.516, "b": 8.435, "c": 13.921, "beta": 112.55}, "sites": [["Ba", "4e", 0.062, 0.1407, 0.2832], ["Co", "4e", 0.4235, 0.1564, 0.6095], ["P", "4e", 0.2015, 0.6902, 0.0162], ["P", "4e", 0.4164, 0.5475, 0.6602], ["O", "4e", 0.073, 0.1649, 0.4849], ["O", "4e", 0.2197, 0.6728, 0.9102], ["O", "4e", 0.2753, 0.6267, 0.5471], ["O", "4e", 0.293, 0.0779, 0.8048], ["O", "4e", 0.3026, 0.6254, 0.7333], ["O", "4e", 0.3413, 0.1265, 0.1473], ["O", "4e", 0.4052, 0.5896, 0.1005]], "relaxed_in": "r²SCAN+U (U = 2.3 eV on Co)", "starting_structure": "a guess, made by putting other elements into a known structure and scaling its cell"}, "values": {"band_gap_eV": 4.88, "gap_type": "direct", "valence_top_at": "zone-boundary point k = (0, 0.5, 0)", "conduction_bottom_at": "zone-boundary point k = (0, 0.5, 0)", "least_direct_gap_eV": 4.88, "sizes_of_the_largest_moments_within_atomic_spheres_μB": {"Co": 2.61}}, "ground_state": {"method": "r²SCAN+U", "program": "dft", "energy_above_hull_meV_per_atom": 7, "band_gap_eV": 3.73, "magnetic_order": "antiferromagnetic", "kind_of_order_is_decided_in_this_method": false}, "notes_on_the_results": {"notes": ["The remaining notes are on the crystal's structure and ground state.", "The crystal lies 7 meV per atom above another structure of this formula, a measured one (COD 1001375) in space group P-1.", "The magnetic order is undecided, since the lowest states are too close to rank with confidence."]}, "run_times": {"this_property": ["HSE06 single point with band energies (44 atoms, 18 k-points, bands at 6 k-points, spin-polarised): 3.1 min on 32 vCPUs (Intel Xeon)."]}}